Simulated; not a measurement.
{"material": "amorphous Ga₀.₈Sc₀.₂O₁.₀₉N₀.₂₇ on GaN", "family": "amorphous insulators on GaN and silicon carbide", "design": {"channel": "GaN", "host": "Ga", "guest": "Sc", "share": 0.2, "nitrogen": 0.2}, "what": "one cell of amorphous Ga₀.₈Sc₀.₂O₁.₀₉N₀.₂₇", "formula": "Ga42Sc10N14O57", "method": "Quenched from the melt with the learned potential PET-MAD, which also gave the vibrations, and relaxed with its cell in r²SCAN (our DFT code). The gap with vibrations is from one snapshot, so its difference from the gap at rest is noisy. A gap is at Γ. It passes over one filled level for every 20 anions, and up to as many empty ones that are spread over fewer than ten atoms. The optical permittivity is from r²SCAN in VASP.", "check_against_measurements": {"summary": "Barriers for holes were compared with 18 photoemission values from three groups, mostly of simple oxides on GaN. A change of insulator within one group's values was 0.63 eV off, against 1.03 eV for predicting no change, but among the metal oxides alone it was hardly better than predicting no change. Barriers for electrons failed the same check (1.6 eV off, no better than no change), and oxynitrides, the interface's own dipole and the other properties are unchecked.", "properties": {"barrier for holes": {"bar": "missed, with an error in a change of 0.63 eV, where 0.5 was allowed and predicting no change gives 1.03", "least_change_taken_as_resolved": "0.65 eV"}}, "failed": {"barrier for electrons": "an error in a change of 1.63 eV, against a bar of 0.50 and 1.60 for predicting no change"}}, "known_limit": "Against 12 measured cases on GaN and SiC, ten of this method's conduction edges were within about 0.8 eV, as often high as low. MgO's was about 3 eV too low, and that of an oxide of Al and Ti 1.5 eV too high. So a change in the barrier for electrons between insulators was no better than predicting none.", "caveats": ["By our own rule, a cell is partly crystallised if its cations' strongest Bragg peak is over half a perfect crystal's. Glassy ones have 0.15 to 0.4 of it, and some lie between.", "The hybrid's gaps of these glasses can miss those of real films by about 2 eV either way. Silica's is 9.9 eV against a measured 8.9 (Afanas'ev and Stesmans, 2000), and MgO's barriers on GaN are 2.3 eV for holes and 0.1 for electrons, against a measured 1.2 and 2.8 (Supardan and colleagues, 2019)."], "quench_ps": 14.4, "partly_crystallised": false, "density_g_cm3": 4.498, "optical_permittivity_zz": 3.697, "gap_ev": {"r2scan": 2.522, "hse06": 3.477, "dielectric_dependent_pbe0": 4.386, "dielectric_dependent_pbe0_with_vibrations": 4.024}, "cations": {"Ga": {"anions_around": 4.048, "median_bond_angstrom": 1.885}, "Sc": {"anions_around": 5.4, "median_bond_angstrom": 2.094}}, "largest_force_left_ev_angstrom": 0.044, "structure_from_learned_potential": {"lattice_angstrom": [[11.849, 0.0, 0.0], [0.0, 11.849, 0.0], [0.0, 0.0, 11.849]], "sites_fractional": [["Sc", 0.9976, 0.7698, 0.1237], ["O", 0.2493, 0.8792, 0.9216], ["Sc", 0.2356, 0.6593, 0.0722], ["N", 0.8191, 0.1973, 0.8718], ["Ga", 0.3471, 0.7814, 0.8453], ["O", 0.779, 0.4504, 0.4205], ["O", 0.9825, 0.2107, 0.0783], ["Ga", 0.1893, 0.5458, 0.5093], ["Ga", 0.6927, 0.3574, 0.5132], ["O", 0.957, 0.4303, 0.7089], ["O", 0.9247, 0.628, 0.7875], ["O", 0.1128, 0.1757, 0.4865], ["Ga", 0.4581, 0.2347, 0.4017], ["Ga", 0.868, 0.4993, 0.0924], ["O", 0.5236, 0.4248, 0.0914], ["Ga", 0.3425, 0.5072, 0.8389], ["O", 0.8719, 0.6496, 0.1306], ["Sc", 0.1601, 0.7969, 0.6243], ["O", 0.229, 0.7168, 0.4571], ["Ga", 0.5921, 0.4271, 0.7373], ["O", 0.4973, 0.5642, 0.2985], ["O", 0.0748, 0.8979, 0.2131], ["O", 0.5427, 0.2766, 0.7336], ["Ga", 0.8292, 0.5995, 0.4035], ["O", 0.3084, 0.5309, 0.1379], ["O", 0.2313, 0.1467, 0.6946], ["Ga", 0.4572, 0.5383, 0.58], ["O", 0.1041, 0.0243, 0.8475], ["N", 0.1462, 0.2505, 0.2723], ["N", 0.4598, 0.9659, 0.1076], ["O", 0.8306, 0.8552, 0.1534], ["Ga", 0.7532, 0.7313, 0.1975], ["Ga", 0.842, 0.3678, 0.297], ["O", 0.335, 0.1922, 0.486], ["O", 0.1111, 0.4058, 0.5277], ["O", 0.6215, 0.0167, 0.8981], ["Ga", 0.3527, 0.4899, 0.2751], ["Ga", 0.4468, 0.3139, 0.0141], ["O", 0.9694, 0.1725, 0.6635], ["N", 0.6018, 0.2269, 0.4819], ["Ga", 0.9333, 0.2784, 0.9433], ["O", 0.3746, 0.0929, 0.8934], ["Ga", 0.0897, 0.8534, 0.8988], ["Sc", 0.1471, 0.8446, 0.3498], ["N", 0.2045, 0.0608, 0.0837], ["O", 0.0782, 0.2606, 0.8634], ["Ga", 0.8227, 0.185, 0.7191], ["O", 0.3323, 0.6444, 0.9131], ["Ga", 0.6636, 0.3294, 0.1235], ["O", 0.0472, 0.8175, 0.7547], ["Ga", 0.0287, 0.1786, 0.3564], ["O", 0.7379, 0.0122, 0.3252], ["Ga", 0.3721, 0.7685, 0.4465], ["Ga", 0.4299, 0.9646, 0.3573], ["O", 0.7585, 0.2469, 0.2304], ["O", 0.2796, 0.95, 0.3019], ["O", 0.4654, 0.0772, 0.6767], ["N", 0.9159, 0.4353, 0.9584], ["O", 0.3279, 0.477, 0.535], ["Ga", 0.2923, 0.9421, 0.1443], ["Ga", 0.233, 0.0385, 0.9292], ["O", 0.9868, 0.9167, 0.0053], ["O", 0.6017, 0.9683, 0.512], ["O", 0.7909, 0.3067, 0.6212], ["O", 0.4851, 0.68, 0.5158], ["Ga", 0.4826, 0.8074, 0.1646], ["Ga", 0.8069, 0.0959, 0.222], ["O", 0.1834, 0.3351, 0.0662], ["N", 0.4983, 0.1012, 0.3158], ["N", 0.7294, 0.4634, 0.1731], ["Ga", 0.5059, 0.1158, 0.1565], ["Sc", 0.2293, 0.0704, 0.5371], ["O", 0.9192, 0.2783, 0.4065], ["Ga", 0.6468, 0.8665, 0.8387], ["Ga", 0.4785, 0.9885, 0.9512], ["Ga", 0.6361, 0.0825, 0.4061], ["N", 0.9673, 0.4415, 0.2158], ["O", 0.4853, 0.8513, 0.8722], ["O", 0.3882, 0.2207, 0.1272], ["O", 0.3712, 0.9243, 0.5012], ["Sc", 0.97, 0.3221, 0.5712], ["O", 0.3787, 0.3495, 0.3348], ["O", 0.7924, 0.0546, 0.0684], ["Ga", 0.5907, 0.1614, 0.6322], ["Ga", 0.7065, 0.1368, 0.9585], ["O", 0.7223, 0.0785, 0.662], ["Ga", 0.1893, 0.3549, 0.9137], ["Ga", 0.5712, 0.688, 0.3773], ["O", 0.9787, 0.6115, 0.4078], ["N", 0.7903, 0.8313, 0.8796], ["O", 0.5952, 0.4616, 0.5796], ["Sc", 0.0298, 0.0407, 0.1176], ["O", 0.4606, 0.5255, 0.7387], ["N", 0.4764, 0.8112, 0.3261], ["O", 0.6991, 0.4858, 0.8211], ["O", 0.8456, 0.838, 0.621], ["N", 0.3535, 0.3483, 0.8857], ["O", 0.602, 0.7049, 0.1317], ["O", 0.1798, 0.4885, 0.8269], ["O", 0.1355, 0.919, 0.5068], ["Ga", 0.8266, 0.9109, 0.0078], ["Ga", 0.0868, 0.1472, 0.7572], ["Ga", 0.0561, 0.5464, 0.7411], ["Ga", 0.2386, 0.2047, 0.1512], ["N", 0.59, 0.2101, 0.0462], ["O", 0.3204, 0.8167, 0.695], ["O", 0.9556, 0.0791, 0.2658], ["O", 0.0939, 0.7235, 0.9914], ["N", 0.7231, 0.6949, 0.3496], ["O", 0.1151, 0.6792, 0.2168], ["O", 0.6152, 0.8475, 0.6904], ["Ga", 0.0624, 0.5512, 0.2889], ["Ga", 0.0561, 0.3259, 0.159], ["O", 0.3289, 0.7877, 0.1278], ["Sc", 0.4693, 0.915, 0.6406], ["Ga", 0.7241, 0.9251, 0.6032], ["Ga", 0.5892, 0.5449, 0.1685], ["Ga", 0.8875, 0.78, 0.7592], ["Ga", 0.8511, 0.4864, 0.8221], ["Sc", 0.223, 0.3183, 0.4277], ["Sc", 0.3814, 0.2031, 0.762], ["O", 0.2026, 0.4997, 0.3513], ["O", 0.1309, 0.6267, 0.6311]]}, "structure_after_r2scan": {"lattice_angstrom": [[11.695, 0.143, -0.021], [0.143, 11.623, 0.073], [-0.021, 0.073, 12.187]], "sites_fractional": [["Sc", 0.9977, 0.7584, 0.1105], ["O", 0.2568, 0.8735, 0.9256], ["Sc", 0.2398, 0.6523, 0.0624], ["N", 0.8214, 0.197, 0.8704], ["Ga", 0.3572, 0.7808, 0.8462], ["O", 0.7818, 0.4553, 0.4227], ["O", 0.9794, 0.2136, 0.0805], ["Ga", 0.1802, 0.5545, 0.5017], ["Ga", 0.6956, 0.356, 0.5107], ["O", 0.9632, 0.4221, 0.7103], ["O", 0.9291, 0.6255, 0.7822], ["O", 0.1101, 0.185, 0.4866], ["Ga", 0.4604, 0.2362, 0.4019], ["Ga", 0.8625, 0.4975, 0.0937], ["O", 0.5307, 0.4281, 0.0863], ["Ga", 0.3463, 0.5037, 0.8355], ["O", 0.8612, 0.6514, 0.1219], ["Sc", 0.1623, 0.8015, 0.6325], ["O", 0.2146, 0.7296, 0.4536], ["Ga", 0.5943, 0.4263, 0.7286], ["O", 0.4977, 0.565, 0.3004], ["O", 0.0854, 0.8807, 0.2081], ["O", 0.545, 0.2744, 0.7295], ["Ga", 0.831, 0.6051, 0.3991], ["O", 0.3239, 0.5284, 0.1342], ["O", 0.2342, 0.1591, 0.6986], ["Ga", 0.4524, 0.5387, 0.5754], ["O", 0.1151, 0.0253, 0.854], ["N", 0.1474, 0.2516, 0.2721], ["N", 0.4754, 0.965, 0.1098], ["O", 0.8325, 0.8598, 0.1498], ["Ga", 0.7489, 0.7384, 0.1961], ["Ga", 0.8346, 0.3685, 0.2969], ["O", 0.3353, 0.1957, 0.4846], ["O", 0.1005, 0.4154, 0.5144], ["O", 0.6272, 0.0167, 0.9], ["Ga", 0.3525, 0.4944, 0.2735], ["Ga", 0.4493, 0.3153, 0.0181], ["O", 0.9746, 0.168, 0.6694], ["N", 0.6049, 0.2233, 0.4813], ["Ga", 0.9334, 0.2786, 0.9439], ["O", 0.3796, 0.0884, 0.8985], ["Ga", 0.0953, 0.8575, 0.8968], ["Sc", 0.1245, 0.8658, 0.3745], ["N", 0.1989, 0.0582, 0.0896], ["O", 0.0803, 0.2609, 0.871], ["Ga", 0.825, 0.1847, 0.7211], ["O", 0.3397, 0.64, 0.9101], ["Ga", 0.6639, 0.3264, 0.1273], ["O", 0.0519, 0.8223, 0.7564], ["Ga", 0.0294, 0.181, 0.3542], ["O", 0.7394, 0.0016, 0.3259], ["Ga", 0.3625, 0.7727, 0.4403], ["Ga", 0.4174, 0.9713, 0.3556], ["O", 0.7545, 0.2399, 0.2353], ["O", 0.261, 0.955, 0.3149], ["O", 0.4642, 0.0738, 0.6744], ["N", 0.9095, 0.4368, 0.9608], ["O", 0.3211, 0.4819, 0.5293], ["Ga", 0.2389, 0.9197, 0.1657], ["Ga", 0.241, 0.0337, 0.9435], ["O", 0.9909, 0.9177, 0.0042], ["O", 0.6056, 0.964, 0.515], ["O", 0.7947, 0.3054, 0.6182], ["O", 0.4785, 0.6835, 0.5111], ["Ga", 0.4738, 0.8142, 0.1673], ["Ga", 0.8066, 0.0865, 0.2246], ["O", 0.1822, 0.3362, 0.0669], ["N", 0.498, 0.1018, 0.3167], ["N", 0.7283, 0.4602, 0.1815], ["Ga", 0.5084, 0.1119, 0.1592], ["Sc", 0.2315, 0.0814, 0.5477], ["O", 0.9131, 0.2746, 0.4058], ["Ga", 0.6501, 0.8647, 0.8392], ["Ga", 0.4871, 0.9826, 0.9606], ["Ga", 0.6366, 0.075, 0.4058], ["N", 0.9609, 0.4393, 0.2174], ["O", 0.4955, 0.8427, 0.8845], ["O", 0.3894, 0.2217, 0.1289], ["O", 0.3669, 0.9288, 0.5003], ["Sc", 0.972, 0.3159, 0.5678], ["O", 0.3787, 0.3523, 0.3351], ["O", 0.8045, 0.0606, 0.0693], ["Ga", 0.5898, 0.1588, 0.6285], ["Ga", 0.709, 0.1389, 0.9587], ["O", 0.7252, 0.0768, 0.6646], ["Ga", 0.1922, 0.3556, 0.9182], ["Ga", 0.5675, 0.6922, 0.3745], ["O", 0.982, 0.6286, 0.3912], ["N", 0.7978, 0.8328, 0.8791], ["O", 0.5932, 0.4603, 0.5746], ["Sc", 0.0189, 0.0446, 0.113], ["O", 0.4564, 0.5222, 0.7297], ["N", 0.4651, 0.8149, 0.3252], ["O", 0.7022, 0.4878, 0.8066], ["O", 0.8514, 0.8329, 0.6236], ["N", 0.3574, 0.3458, 0.8905], ["O", 0.597, 0.7077, 0.1363], ["O", 0.1826, 0.4874, 0.8248], ["O", 0.1291, 0.9334, 0.5234], ["Ga", 0.8288, 0.9124, 0.005], ["Ga", 0.0914, 0.1502, 0.7654], ["Ga", 0.0603, 0.5419, 0.7352], ["Ga", 0.2397, 0.2017, 0.1541], ["N", 0.5925, 0.209, 0.0482], ["O", 0.3257, 0.8176, 0.6993], ["O", 0.962, 0.0709, 0.2687], ["O", 0.0955, 0.7213, 0.9797], ["N", 0.7212, 0.7022, 0.3455], ["O", 0.1099, 0.6476, 0.1791], ["O", 0.6177, 0.8456, 0.695], ["Ga", 0.0602, 0.5475, 0.2814], ["Ga", 0.0553, 0.3271, 0.1584], ["O", 0.3193, 0.7858, 0.1341], ["Sc", 0.4715, 0.9102, 0.6329], ["Ga", 0.7271, 0.9227, 0.609], ["Ga", 0.5856, 0.5466, 0.1707], ["Ga", 0.8933, 0.7808, 0.7617], ["Ga", 0.8553, 0.4857, 0.821], ["Sc", 0.2224, 0.3251, 0.4236], ["Sc", 0.3872, 0.1992, 0.7706], ["O", 0.2033, 0.5072, 0.3473], ["O", 0.1311, 0.6298, 0.6289]]}, "run_times": ["r²SCAN and HSE06 on the channel's crystal in our DFT code (4 atoms): 11 s on 16 vCPUs (Intel Xeon).", "melt, quench and vibrations of the glass with PET-MAD, 6 runs (123 atoms): 2,432 to 2,554 s each on 4 vCPUs (AMD EPYC).", "r²SCAN relaxation of the glass in our DFT code, 6 runs (123 atoms): 121 to 533 s each on 16 vCPUs (AMD EPYC, Intel Xeon).", "levels of the glass in our DFT code, once with HSE06 and twice with dielectric-dependent PBE0, 6 runs (123 atoms): 465 to 998 s each on 16 vCPUs (AMD EPYC, Intel Xeon).", "melt and quench of the insulator on the channel with PET-MAD, 10 runs (306 atoms): 738 to 1,969 s each on 16 vCPUs (AMD EPYC, Intel Xeon).", "r²SCAN relaxation of the stack in our DFT code, 10 runs (396 atoms): 461 to 1,216 s each on 16 vCPUs (AMD EPYC, Intel Xeon)."]}